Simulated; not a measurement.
{"formula": "Tl2Cu2NpS4", "space_group": "C2/m", "property": "Mössbauer parameters", "of": {"nucleus": "237Np"}, "method": {"name": "r²SCAN", "program": "dft", "known_error": "In our tests its isomer shifts missed 6 measured ones by 6 mm/s on average, of a range of 92."}, "notes": ["The parameters are for atoms at rest. They are calculated with harder PAW data than usual. Velocities are for the γ ray of 59.54 keV. The coupling is eQVzz, for the ground level's tabulated quadrupole moment Q of +3886 mb (Stone, IAEA, INDC(NDS)-0833, 2021).", "The isomer shift is against NpAl₂, from the density at the nucleus by a straight line that is fitted to the measured shifts of 6 sites. So few sites, of which only one is in a metal, make the known error itself unsure. The one of Np(VI) was missed by 16 mm/s when it was left out of the fit. We haven't compared this nucleus's calculated couplings with measured ones.", "Spin–orbit coupling is left out, which can move the gradients at and beside Tl and Np. In our tests it moved some heavy elements' by next to nothing, and Bi's in Bi₂Se₃ by over half.", "The gradients are those of the magnetic state, whose order, uneven filling of the orbitals or slight distortion can give a site a gradient or an asymmetry that the structure's symmetry forbids.", "The remaining notes are on the crystal's structure and ground state.", "A partly filled 5f shell has several states in r²SCAN, and a calculation can end in one that is up to 0.1 eV per atom above the lowest, with another gap and another ranking of the magnetic orders.", "The ground state's moments on neptunium are the spins alone, without the orbital moments that spin–orbit coupling brings. The real moments on neptunium, and their order, may be quite different, or they may vanish.", "r²SCAN puts the filled 5f levels of neptunium too high and the empty ones too low, so the real gap may be much wider than r²SCAN's.", "r²SCAN can choose the wrong magnetic order, or give one to a crystal that really has none."], "caution": "The crystal's structure or ground state is in some doubt; see the notes after the results.", "structure": {"cell": {"a": 14.276, "b": 3.944, "c": 7.688, "beta": 109.43}, "sites": [["Tl", "4i", 0.1401, 0, 0.5725], ["Cu", "4i", 0.3176, 0, 0.0128], ["Np", "2a", 0, 0, 0], ["S", "4i", 0.1988, 0, 0.1675], ["S", "4i", 0.476, 0, 0.2264]], "relaxed_in": "r²SCAN", "starting_structure": "a calculated one from the Alexandria database"}, "values": {"sites": {"Np": {"isomer_shift_mm_per_s": 1, "quadrupole_coupling_mm_per_s": null}}}, "ground_state": {"method": "r²SCAN", "program": "dft", "energy_above_hull_meV_per_atom": 0, "magnetic_order": "ferromagnetic", "kind_of_order_is_decided_in_this_method": false}, "notes_on_the_results": {"notes": ["At Np the calculation gives a quadrupole coupling eQVzz of +21.83 mm/s, from Vzz = +11.2 at 56° to its shortest bond (to S) and η = 0.16, with Vzz in 10²¹ V/m².", "No quadrupole coupling is given as a value, since the f shell may be partly filled, and this calculation can't be relied on for which of its orbitals are filled.", "No hyperfine field is given, since at Np it usually comes mostly from the 5f electrons' orbital moment, which needs spin–orbit coupling.", "The remaining notes are on the crystal's structure and ground state.", "The magnetic order is undecided, since the lowest states are too close to rank with confidence.", "The gap depends on the order: in r²SCAN and on the same k-points, another state, with opposed spins and no net moment, has a gap that is 0.05 eV wider."]}, "run_times": {"this_property": ["r²SCAN single point with electric field gradients (9 atoms, 240 k-points, spin-polarised, 800 eV cutoff): 2.8 min on 16 vCPUs (Intel Xeon)."]}}